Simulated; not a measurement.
{"formula": "Pd6AuSn", "space_group": "C2/m", "property": "relaxed structure and formation energy", "method": {"name": "r²SCAN", "program": "dft", "known_error": "On alloys and other crystals with few anions or none in our tests, it missed measured formation enthalpies by 0.05 eV per atom and volumes by 1.5% on average. Its competing phases and elements may have used any of our builds. Put on one zero, their energies agreed within 0.13 meV per atom in nine of ten, but about one magnetic run in fifty ended in another state."}, "notes": ["A learned potential took the relaxation's first steps, and DFT finished it. No distortion of lower symmetry was looked for, except any that an order of spins or orbitals brings, so the crystal may be unstable against one.", "The values with spin–orbit coupling rest on a further run, with no atom moved. All the others leave it out.", "The hull is built from a list of measured and predicted phases of these elements, in the same method. Most of those were relaxed by a learned potential and then loosely by DFT, which in a few left the potential's cell as it was.", "In our tests the cohesive energies of 22 transition metals missed by 0.4 eV per atom on average, and a compound carries its elements' errors in proportion.", "The states at the Fermi level are averaged over about 0.1 eV.", "A label such as Pd1 counts that element's sites, in the structure's order.", "The formation energy is relative to fcc Pd (ferromagnetic in r²SCAN, unlike the real metal; the moments lower that metal by about 10 meV per Pd atom), fcc Au and grey Sn.", "r²SCAN puts grey tin, the reference for Sn, about 0.1 eV per atom too far below white tin, the metal (against the real difference in Mehl et al., arXiv:2010.07168). So a metal's formation energy can be about 0.1 eV too high for each Sn atom, as our fit to measured intermetallics also finds, with a wide scatter. That changes its energy above the hull only where elemental Sn is a competing phase."], "caution": "Some of these results are doubtful; see the notes after them.", "values": {"formation_energy_eV_per_atom": -0.298, "energy_above_hull_meV_per_atom": 0, "cohesive_energy_eV_per_atom": 4.21, "band_gap_eV": 0.0, "states_at_fermi_level_per_eV_per_atom": 0.58, "unenhanced_sommerfeld_coefficient_mJ_per_K2_per_mol_of_atoms": 1.36, "density_g_per_cm3": 12.58, "volume_Å3_per_atom": 15.75, "magnetic_order": "none", "formation_energy_with_spin_orbit_eV_per_atom": -0.299, "band_gap_with_spin_orbit_eV": 0.0, "states_at_fermi_level_with_spin_orbit_per_eV_per_atom": 0.58, "dimensions_of_bonding": 3, "is_polar": false, "nearest_neighbours_Å": {"Pd–Sn": 2.77, "Pd–Au": 2.78, "Pd–Pd": 2.78}, "neighbours": {"Pd1": "1 Sn at 2.77 Å, 3 Au (1 at 2.78 and 2 at 2.82 Å) and 8 Pd at 2.79 to 2.86 Å [cuboctahedron]", "Pd2": "8 Pd at 2.78 to 2.85 Å, 1 Au at 2.80 Å and 3 Sn at 2.80 Å [cuboctahedron]", "Pd3": "8 Pd (1 at 2.78, 4 at 2.79 and 3 at 2.81 Å), 2 Au at 2.84 Å and 2 Sn at 2.85 Å [cuboctahedron]", "Au": "12 Pd at 2.78 to 2.84 Å [cuboctahedron]", "Sn": "12 Pd (2 at 2.77, 6 at 2.80 and 4 at 2.85 Å) [cuboctahedron]"}, "lowest_mixture_of_other_formulas": [{"formula": "Pd8Au2Sn", "space_group": "C2/m", "share_of_atoms": 0.688, "formation_energy_eV_per_atom": -0.246, "structure_is_by_analogy": true}, {"formula": "Pd5Sn", "space_group": "Cmme", "share_of_atoms": 0.188, "formation_energy_eV_per_atom": -0.353, "structure_is_by_analogy": true}, {"formula": "Pd3Sn", "space_group": "Pm-3m", "share_of_atoms": 0.125, "formation_energy_eV_per_atom": -0.5, "structure_is_from": "the Materials Project"}], "energy_above_that_mixture_meV_per_atom": -1}, "structure": {"cell": {"a": 8.742, "b": 4.05, "c": 8.013, "beta": 117.35}, "sites": [["Pd", "4i", 0.2472, 0, 0.8724], ["Pd", "4i", 0.2515, 0, 0.3756], ["Pd", "4i", 0.5007, 0, 0.2495], ["Au", "2a", 0, 0, 0], ["Sn", "2c", 0, 0, 0.5]], "relaxed_in": "r²SCAN", "before_relaxation": {"source": "a guess, made by putting other elements into another crystal's structure, and relaxing or resizing it with learned potentials", "space_group": "C2/m", "cell": {"a": 8.741, "b": 4.067, "c": 8.023, "beta": 117.35}, "sites": [["Pd", "4i", 0.2483, 0, 0.8725], ["Pd", "4i", 0.2505, 0, 0.3757], ["Pd", "4i", 0.499, 0, 0.2497], ["Au", "2a", 0, 0, 0], ["Sn", "2c", 0, 0, 0.5]]}}, "notes_on_the_results": {"notes": ["Learned potentials relaxed some other structures of this formula and put them higher, and DFT didn't calculate them, so one may still be lower. The nearest is in space group P4/mmm, and is estimated to lie about 15 meV per atom higher.", "The relaxed crystal is itself among the listed phases, one built by analogy with a form of Pd₆AuCd.", "No lower state came from starting with parallel spins."]}, "run_times": {"relaxation_and_ground_state": ["The learned potential PET-MAD, first guess at the structure, which DFT may not use (8 atoms): 9 s on 4 vCPUs (Intel Xeon).", "r²SCAN single point, 4 runs (8 atoms): from 11 s (288 k-points, light settings) to 22 s (288 k-points, spin-polarised, light settings) on 4 vCPUs (AMD EPYC), summing to 66 s.", "r²SCAN single point (8 atoms, 720 k-points): 12 s on 16 vCPUs (AMD EPYC).", "r²SCAN relaxation, 2 runs (8 atoms): 14 s (375 k-points, 6 steps) and 21 s (720 k-points, 5 steps) on 16 vCPUs (AMD EPYC).", "r²SCAN single point with band energies (8 atoms, 400 k-points, bands at 505 k-points): 14 s on 16 vCPUs (AMD EPYC).", "r²SCAN single point with density of states (8 atoms, 189 k-points, 1,512-point k-mesh for the density of states): 16 s on 16 vCPUs (AMD EPYC).", "r²SCAN+SOC single point with density of states (8 atoms, 189 k-points, 1,512-point k-mesh for the density of states): 40 s on 16 vCPUs (AMD EPYC).", "Together these used 36 vCPU-minutes."]}}